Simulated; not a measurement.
{"molecule": "CHClBrI", "what": "The cross section and rate for the ionisation of bromochloroiodomethane by electrons, with its polarisability, in the gas", "formula": "CHBrClI", "about": "Each species is calculated as one molecule in vacuum, in its lowest form found. Molecules are chosen to fill series, and some have never been made.", "method": {"structure": "The lowest form found of the neutral, a singlet, from starts that the learned potential OrbMol-v2 proposed. It was relaxed in ωB97X-D3(BJ), in PySCF.", "cross_section": "The binary-encounter-Bethe (BEB) model of Kim and Rudd (Phys. Rev. A 50, 3954), a formula with no fitted constant, on the binding and kinetic energies of Hartree–Fock orbitals from PySCF 2.15.1. Those are in def2-TZVP. The level with the largest share (92%) of the orbital that ωB97X-D3(BJ)'s ion lacks is moved to ωB97M-V's vertical ionisation energy, as is any that lies above that, and the others keep Hartree–Fock's energies, which are often too deep. The rates depend strongly on those levels, so they're rougher than the peak. It's the total over all the ions that a collision gives, but leaves out excitation followed by autoionisation. Orbitals of like energies are listed together. Atoms beyond Ne have that basis uncontracted, and SBKJC core potentials, after Huo and Kim (Chem. Phys. Lett. 319, 576). Ionisation from those cores is left out.", "on_G₀W₀'s_levels": "The same sum, on ωB97X-D3(BJ)'s orbitals in that basis, with their binding energies from PySCF's G₀W₀ (density-fitted, by analytic continuation), and with no level moved. Each estimates a band of the photoelectron spectrum, without spin–orbit coupling, though beyond about 20 eV a real band often breaks up into satellites. Levels that DFT puts deeper than 40 eV only keep DFT's energies, and are marked so. A level's make-up is Löwdin's, in the free atoms' orbitals.", "dipole_and_polarisability": "ωB97M-V without its VV10 term, in PySCF, with all electrons in x2c-TZVPPall and diffuse functions. The polarisability is the electronic part alone, from the dipole in small static fields."}, "checks_against_measurements": ["On 13 measured peak cross sections of main-group molecules (etchants, CO2 and halides of Si, Ga, Ge and Sn), BEB on Hartree–Fock's levels is off by a mean of 1.54 Å² (20.6%), and it misses the limits that were set beforehand (20% in values, 50% in their differences, and 85% of those with the right sign). Its mean signed error is -9.8%, and its largest is 3.71 Å². Its differences between related molecules are 38% off, and 10 of the 11 that are clearly not zero have the right sign. On those 13, BEB on G₀W₀'s levels is off by 22.7%, and misses the limits too. On 7 more (alcohols, oxides of nitrogen and C2H2), which are too few to judge, the two are off by 12.5% and 20.6%, or 16.1% and 19.5% with a rough value for SiMe4.", "The rates, and the cross sections away from the peak, aren't checked.", "On 240 measured photoelectron bands up to 20 eV, of 50 small closed-shell molecules with no metal (matched in order), G₀W₀ is off by a mean of 0.24 eV (1.6%) and at most 1.0 eV, which passes the limit of 3% that was set beforehand. On 58 measured first bands of closed shells, many with heavy atoms, G₀W₀ is off by a mean of 0.15 eV (1.3%) and at most 0.5 eV, which passes the limit of 3% that was set beforehand. Radicals' aren't checked.", "On 16 measured polarisabilities (of hydrides, halides, three metallocenes and OsO4), ωB97M-V is off by a mean of 0.31 Å³ (3.6%), which passes the limit of 6% that was set beforehand, as do its trends. It had no case like this one, so this counts as unchecked."], "vertical_ionisation_energy_eV": {"ωB97M-V": 9.72, "PBE0-D3(BJ)": 9.53, "r²SCAN-D4": 9.4, "B2GP-PLYP-D3(BJ)": 9.69, "CCSD(T)": 9.76}, "Hartree–Fock_orbitals_[binding_eV,kinetic_eV,electrons]": [[10.3, 15.7, 2, "moved to the ionisation energy"], [10.5, 14.6, 2], [11.4, 21.1, 2], [11.7, 20.2, 2], [12.5, 22.6, 2], [12.9, 23.2, 2], [15.5, 20.9, 2], [16.0, 24.4, 2], [17.7, 25.0, 2], [22.7, 24.3, 2], [25.9, 16.6, 2], [29.2, 15.5, 2], [32.4, 19.7, 2], [310.3, 436.3, 2]], "BEB_cross_section_Å²": {"10 eV": 0.0565, "12 eV": 0.838, "15 eV": 2.99, "20 eV": 6.43, "30 eV": 10.7, "50 eV": 13.7, "70 eV": 14.0, "100 eV": 13.1, "200 eV": 9.87, "500 eV": 5.55, "1000 eV": 3.31}, "its_peak": {"eV": 64, "Å²": 14.0}, "BEB_rate_coefficient_for_Maxwellian_electrons_m³_per_s": {"kT = 2 eV": {"value": 4.7e-16, "with_the_methods'_highest_and_lowest_ionisation_energies": [4.7e-16, 5.2e-16]}, "kT = 3 eV": {"value": 3.8e-15, "with_the_methods'_highest_and_lowest_ionisation_energies": [3.7e-15, 4e-15]}, "kT = 5 eV": {"value": 2.3e-14, "with_the_methods'_highest_and_lowest_ionisation_energies": [2.3e-14, 2.4e-14]}, "kT = 10 eV": {"value": 1.1e-13, "with_the_methods'_highest_and_lowest_ionisation_energies": [1.1e-13, 1.1e-13]}}, "on_G₀W₀'s_levels": {"G₀W₀_levels_[binding_eV,kinetic_eV,electrons,make-up]": [[9.9, 16.6, 2, "75% I 5p, 21% Br 4p"], [10.2, 15.1, 2, "92% I 5p"], [11.0, 20.9, 4, "64% Br 4p"], [11.9, 22.4, 2, "54% Cl 3p, 28% Br 4p"], [12.1, 22.6, 2, "69% Cl 3p, 20% Br 4p"], [14.6, 21.4, 2, "30% C 2p, 24% Cl 3p"], [15.1, 24.9, 2, "30% C 2p, 28% Cl 3p"], [16.3, 25.2, 2, "42% C 2p, 25% Cl 3p"], [20.3, 26.7, 2, "25% I 5s"], [22.7, 15.3, 2, "55% I 5s"], [25.2, 15.5, 2, "54% Br 4s, 26% Cl 3s"], [27.7, 20.2, 2, "40% Cl 3s, 28% C 2s"], [284.0, 435.9, 2, "100% C 1s", "DFT's"]], "BEB_cross_section_Å²": {"10 eV": 0.00924, "12 eV": 1.0, "15 eV": 3.44, "20 eV": 7.22, "30 eV": 11.9, "50 eV": 15.0, "70 eV": 15.2, "100 eV": 14.2, "200 eV": 10.6, "500 eV": 5.95, "1000 eV": 3.54}, "its_peak": {"eV": 62, "Å²": 15.3}, "BEB_rate_coefficient_for_Maxwellian_electrons_m³_per_s": {"kT = 2 eV": 5.4e-16, "kT = 3 eV": 4.3e-15, "kT = 5 eV": 2.6e-14, "kT = 10 eV": 1.2e-13}, "agreement": "Its first level, at 9.95 eV, is within 1% of ωB97M-V's vertical ionisation energy without its spin–orbit shift. Its peak is 9% above that on Hartree–Fock's levels, and its rate at kT = 3 eV is 14% above theirs."}, "in_ωB97M-V": {"dipole_moment_D": 0.87, "mean_polarisability_Å³": 12.4}, "atoms_in_ωB97X-D3(BJ)_Å": "C 0.000 0.000 0.000; H 0.791 -0.596 -0.437; Cl 0.551 1.661 0.092; Br -0.350 -0.718 1.745; I -1.692 -0.190 -1.258", "run_times": ["ωB97X-D3(BJ) relaxations of a neutral species, with its vibrations, and its single points in four functionals and with spin–orbit coupling, and its ions at that structure, its Hartree–Fock orbitals and its dipole in small fields, in PySCF (5 atoms): 576 s on 4 vCPUs (AMD EPYC).", "ωB97X-D3(BJ) single points of a neutral and its cation, with the neutral's Hartree–Fock orbitals and G0W0 levels, in PySCF (5 atoms): 67 s on 4 vCPUs (AMD EPYC)."]}